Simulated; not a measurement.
{"formula": "Nb2Al0.75In0.25C", "space_group": "P6_3/mmc", "property": "random alloy", "of": {"alloy": "Nb2Al1-xInxC", "x": 0.25}, "method": {"name": "r²SCAN on a special quasirandom cell of 64 atoms, at 0 K and without the entropy of mixing", "program": "The DFT code, and icet 4.0 for the arrangement", "known_error": "We have no test on such alloys, and in our tests on eight alloys of two metals, the mixing energy missed the measured or fitted one by 17 meV per atom on average, and by 48 in Cu–Au."}, "notes": ["Neither end member was found to have moments, and the cell was calculated without spin.", "The cell holds only 4 In atoms, so it is a rough stand-in for a random alloy.", "The distances are means over each shared site's 12 nearest atoms."], "structure": {"cell": {"a": 3.121, "c": 14.107}, "sites": [["Nb", "4f", "1/3", "2/3", 0.5876], [{"Al": 0.75, "In": 0.25}, "2c", "1/3", "2/3", 0.25], ["C", "2a", 0, 0, 0]], "relaxed_in": "r²SCAN", "starting_structure": "one between the relaxed Nb2AlC and Nb2InC, both begun in the structure of Nb2AlC, which is a calculated one from the Materials Project"}, "values": {"mixing_energy_meV_per_atom": 8.3, "interaction_parameter_eV_per_shared_site": 0.178, "formation_energy_eV_per_atom": -0.57, "density_g_per_cm3": 6.89, "volume_Å3_per_atom": 14.88, "volume_above_vegards_law_percent": 0.1, "mean_nearest_neighbour_distances_Å": {"Nb–Al": 2.91, "Nb–In": 2.94, "Al–Al": 3.1, "Al–In": 3.14, "In–In": 3.17}}, "ground_state": {"method": "r²SCAN", "program": "dft", "energy_above_hull_meV_per_atom": 8}, "notes_on_the_results": {"notes": ["The mixing energy takes the end members on the cell's own k-points, and would be 7.8 meV per atom with them on their usual meshes. In our tests on small cells of metals, the k-points left errors of up to 4 meV per atom in the mixing energy.", "The structure is the supercell's average, in Nb2AlC's symmetry, and the atoms lie up to 0.07 Å from its sites. A learned potential took the relaxation's first steps, and DFT finished it.", "The formation energy is relative to bcc Nb, fcc Al, tetragonal In and graphite."]}, "run_times": {"this_property": ["r²SCAN single point, 5 runs (8 atoms): from 5 s (363 k-points, light settings) to 11 s (363 k-points, spin-polarised, light settings) on 4 vCPUs, summing to 41 s.", "r²SCAN relaxation (8 atoms, 432 k-points, 4 steps): 6 s on 4 vCPUs (AMD EPYC 9R45).", "r²SCAN single point with band energies (8 atoms, 507 k-points, bands at 164 k-points): 10 s on 4 vCPUs (Intel Xeon 6975P-C).", "The learned potential PET-MAD, first guess at the structure, which DFT may not use (8 atoms): 8 s on 4 vCPUs (AMD EPYC).", "r²SCAN single point, 5 runs (8 atoms): from 5 s (363 k-points, light settings) to 20 s (363 k-points, spin-polarised, light settings) on 4 vCPUs (Intel Xeon), summing to 52 s.", "r²SCAN single point, 3 runs: from 14 s (8 atoms, 864 k-points) to 4.6 min (64 atoms, 108 k-points) on 16 vCPUs, summing to 5.5 min.", "r²SCAN relaxation (8 atoms, 432 k-points, 4 steps): 23 s on 4 vCPUs (Intel Xeon).", "r²SCAN relaxation, 2 runs (4 steps): 14 s (8 atoms, 1,024 k-points) and 3.7 min (64 atoms, 50 k-points) on 16 vCPUs (Intel Xeon).", "r²SCAN single point with band energies (8 atoms, 432 k-points, bands at 164 k-points): 10 s on 4 vCPUs (Intel Xeon).", "The learned potential PET-MAD, relaxations of the shaken end members, with the choice of their supercell (64 atoms): 22 s on 4 vCPUs (Intel Xeon).", "icet and the learned potential PET-MAD, search for a special quasirandom structure, and its relaxation to start DFT from (64 atoms): 22 s on 4 vCPUs (Intel Xeon).", "Together these used 2.7 vCPU-hours.", "Its runs, timed or not, include those on its pure end members."]}}